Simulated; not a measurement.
{"formula": "Mg4TiNb3N8", "space_group": "R-3m", "property": "relaxed structure and formation energy", "method": {"name": "r²SCAN", "program": "dft", "known_error": "On compounds other than oxides and halides in our tests, it missed measured formation enthalpies by 0.06 eV per atom and volumes by 1.6% on average. Its competing phases and elements may have used any of our builds. Put on one zero, their energies agreed within 0.13 meV per atom in nine of ten, but about one magnetic run in fifty ended in another state."}, "notes": ["A learned potential took the relaxation's first steps, and DFT finished it. No distortion of lower symmetry was looked for, except any that an order of spins or orbitals brings, so the crystal may be unstable against one.", "The hull is built from a list of measured and predicted phases of these elements, in the same method. Most of those were relaxed by a learned potential and then loosely by DFT, which in a few left the potential's cell as it was.", "In our tests the cohesive energies of 22 transition metals missed by 0.4 eV per atom on average, and a compound carries its elements' errors in proportion.", "The states at the Fermi level are averaged over about 0.1 eV.", "A label such as Mg1 counts that element's sites, in the structure's order.", "The formation energy is relative to hcp Mg, ω-Ti (lower in r²SCAN than its usual form), bcc Nb and N₂ molecules.", "Our list of phases has no other structure of this formula, so none was compared."], "values": {"formation_energy_eV_per_atom": -1.309, "energy_above_hull_meV_per_atom": 67, "cohesive_energy_eV_per_atom": 5.63, "band_gap_eV": 0.0, "states_at_fermi_level_per_eV_per_atom": 0.27, "unenhanced_sommerfeld_coefficient_mJ_per_K2_per_mol_of_atoms": 0.65, "density_g_per_cm3": 5.41, "volume_Å3_per_atom": 10.28, "magnetic_order": "none", "dimensions_of_bonding": 3, "is_polar": false, "nearest_neighbours_Å": {"Ti–N": 2.13, "Nb–N": 2.15, "Mg–N": 2.19}, "neighbours": {"Mg1": "6 N at 2.22 Å [MgN₆ octahedron]", "Mg2": "6 N (2 at 2.19 and 4 at 2.20 Å) [MgN₆ octahedron, angles 87 to 93°]", "Ti": "6 N at 2.13 Å and 6 Nb at 3.05 Å [TiN₆ octahedron]", "Nb": "6 N (4 at 2.15 and 2 at 2.16 Å), 4 Nb at 3.05 Å and 2 Ti at 3.05 Å [NbN₆ octahedron]", "N1": "3 Nb at 2.16 Å and 3 Mg at 2.19 Å", "N2": "1 Ti at 2.13 Å, 2 Nb at 2.15 Å and 3 Mg (2 at 2.20 and 1 at 2.22 Å)"}, "shortest_distances_of_other_pairs_Å": {"Mg–Mg": 3.05, "Mg–Ti": 3.1, "Mg–Nb": 3.1}, "lowest_mixture_of_other_formulas": [{"formula": "Mg2NbN3", "space_group": "C2/c", "share_of_atoms": 0.562, "formation_energy_eV_per_atom": -1.241, "structure_is_from": "the Materials Project"}, {"formula": "MgTiNb2N4", "space_group": "Pnnm", "share_of_atoms": 0.375, "formation_energy_eV_per_atom": -1.547, "structure_is_from": "our own calculations"}, {"formula": "MgTiN2", "space_group": "R-3m", "share_of_atoms": 0.062, "formation_energy_eV_per_atom": -1.564, "structure_is_from": "the Materials Project"}], "energy_above_that_mixture_meV_per_atom": 67}, "structure": {"cell": {"a": 6.092, "c": 15.351}, "sites": [["Mg", "3a", 0, 0, 0], ["Mg", "9e", 0.5, 0, 0], ["Ti", "3b", 0, 0, 0.5], ["Nb", "9d", 0.5, 0, 0.5], ["N", "6c", 0, 0, 0.2486], ["N", "18h", 0.1653, 0.8347, 0.5796]], "relaxed_in": "r²SCAN", "before_relaxation": {"source": "a calculated one from the Alexandria database", "space_group": "R-3m", "cell": {"a": 6.134, "c": 15.488}, "sites": [["Mg", "3a", 0, 0, 0], ["Mg", "9e", 0.5, 0, 0], ["Ti", "3b", 0, 0, 0.5], ["Nb", "9d", 0.5, 0, 0.5], ["N", "6c", 0, 0, 0.2492], ["N", "18h", 0.1648, 0.8352, 0.58]]}}, "notes_on_the_results": {"notes": ["Through its 6 N, Mg1 shares edges with 6 Mg and 6 Nb, and corners with 6 Ti. Through its 6 N, Mg2 shares edges with 6 Mg, 2 Ti and 4 Nb, and corners with 6 Nb. Through its 6 N, Ti shares edges with 6 Mg and 6 Nb, and corners with 6 Mg. Through its 6 N, Nb shares edges with 6 Mg, 2 Ti and 4 Nb, and corners with 6 Mg.", "No lower state came from starting with parallel spins."]}, "run_times": {"relaxation_and_ground_state": ["The learned potential PET-MAD, first guess at the structure, which DFT may not use (16 atoms): 11 s on 4 vCPUs (Intel Xeon).", "r²SCAN single point, 4 runs (16 atoms): from 9 s (6×6×6 k-mesh, light settings) to 15 s (6×6×6 k-mesh, spin-polarised, light settings) on 4 vCPUs (AMD EPYC), summing to 49 s.", "r²SCAN single point (16 atoms, 11×11×11 k-mesh): 12 s on 16 vCPUs (AMD EPYC).", "r²SCAN relaxation, 2 runs (16 atoms): 8 s (6×6×6 k-mesh, 5 steps) and 19 s (11×11×11 k-mesh, 4 steps) on 16 vCPUs (AMD EPYC).", "r²SCAN single point with band energies (16 atoms, 320 k-points, bands at 162 k-points): 11 s on 16 vCPUs (AMD EPYC).", "Together these used 17 vCPU-minutes."]}}